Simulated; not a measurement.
{"formula": "Ti5In6", "space_group": "Immm", "property": "magnetic ground state among collinear orders", "method": {"name": "r²SCAN", "program": "dft", "known_error": "On metals with no moment on V to Ni or in an f shell in our tests, it told rightly whether a magnet has a net moment or is an antiferromagnet in 4 of 7, gave moments to 7 of 18 that have no magnetic order, and made weak magnets' moments several times too large. Its competing phases and elements may have used any of our builds. Put on one zero, their energies agreed within 0.13 meV per atom in nine of ten, but about one magnetic run in fifty ended in another state."}, "notes": ["The moments are spins alone, and a site's is that within a sphere whose radius is about 0.4 of its atom's shortest bond.", "A label such as Ti1 counts that element's sites, in the structure's order.", "r²SCAN can give a metal moments that are too large, or that the real one lacks, and can choose the wrong order."], "caution": "Some of these results are doubtful; see the notes after them.", "values": {"magnetic_order": "antiferromagnetic", "kind_of_order_is_decided_in_this_method": true, "net_moment_μB_per_formula_unit": 0.0, "site_moments_μB": {"Ti1": [0.96, -0.96], "Ti2": [1.07, -1.07], "Ti3": [0.38, -0.38]}, "list_of_orders": [{"order": "the ground state's order (spins opposed in none of the Ti2–Ti3 pairs at 2.99 Å, all of the Ti1–Ti3 pairs at 3.04 Å, all of the Ti2–Ti3 pairs at 3.68 Å and all of the Ti2–Ti2 pairs at 4.44 Å)", "energy_meV_per_magnetic_atom": -32}, {"order": "spins opposed in none of the Ti2–Ti3 pairs at 2.99 Å, all of the Ti1–Ti3 pairs at 3.04 Å, half of the Ti2–Ti3 pairs at 3.68 Å and half of the Ti2–Ti2 pairs at 4.44 Å (0.2 to 0.9 μB on Ti)", "energy_meV_per_magnetic_atom": -7.9}, {"order": "spins opposed in all of the Ti2–Ti3 pairs at 2.99 Å, half of the Ti1–Ti3 pairs at 3.04 Å, none of the Ti2–Ti3 pairs at 3.68 Å and all of the Ti2–Ti2 pairs at 4.44 Å (0.2 to 0.9 μB on Ti)", "energy_meV_per_magnetic_atom": -7.1}, {"order": "spins opposed in none of the Ti2–Ti3 pairs at 2.99 Å, all of the Ti1–Ti3 pairs at 3.04 Å, none of the Ti2–Ti3 pairs at 3.68 Å and none of the Ti2–Ti2 pairs at 4.44 Å (0.2 to 0.8 μB on Ti)", "energy_meV_per_magnetic_atom": 0}]}, "structure": {"cell": {"a": 4.594, "b": 7.244, "c": 13.276}, "sites": [["Ti", "2a", 0, 0, 0], ["Ti", "4i", 0, 0, 0.2937], ["Ti", "4j", 0.5, 0, 0.1508], ["In", "4h", 0, 0.2027, 0.5], ["In", "8l", 0, 0.2833, 0.1505]], "relaxed_in": "r²SCAN", "starting_structure": "a calculated one from the Alexandria database"}, "ground_state": {"method": "r²SCAN", "program": "dft", "energy_above_hull_meV_per_atom": 78}, "notes_on_the_results": {"notes": ["By their coarse meshes of k-points, the list's energies can be several meV off.", "Spins are opposed in all of the Ti1–Ti2 pairs at 3.90 Å and in all of the Ti2–Ti2 pairs at 4.44 Å. The spins form (001) layers 1.2 to 2.7 Å apart, three up and three down.", "This is the lowest state found from 11 collinear starts. The list's distances and energies, per magnetic atom, are from rougher runs with fewer k-points, on the structure relaxed from parallel spins. With the two compared states relaxed and with the full k-points, this state lies 34 meV per magnetic atom below the state that parallel spins led to. Some spins of a parallel start turned over by themselves, so there is no relaxed parallel state to compare with. The list leaves out further states, from −1.0 up. The atoms that count as magnetic here are 3/5 of the Ti."]}}